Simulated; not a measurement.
{"formula": "CaAu5In", "space_group": "I-4m2", "property": "Bader charges", "method": {"name": "r²SCAN, with Bader's analysis of the density", "program": "our DFT code", "known_error": "In our tests on over 100 crystals, our DFT code's and VASP's mean charges of an element differed by 0.01 e in the median, and by about 0.3 e at most, in perchlorates, where our DFT code's match a calculation with all the electrons."}, "notes": ["Sites are numbered by element in the order of the structure's list, and are given only where an element's atoms differ by 0.05 e or more.", "A Bader charge is not an oxidation state: in a salt it's usually smaller, and in an alloy it also counts how the atoms share the space.", "Our own script averages the atoms' charges, and gives any maximum of the density on a bond between two like atoms of a non-metal or metalloid to those atoms.", "Electrons between the atoms, as in an electride, count as an atom's unless the density has a maximum there.", "The values leave out spin–orbit coupling."], "values": {"mean_charges_e": {"Ca": 1.49, "Au": -0.47, "In": 0.87}, "charges_of_unlike_sites_e": {"Au1": -0.29, "Au2": -0.52}, "mean_basin_volumes_Å3": {"Ca": 13.7, "Au": 22.1, "In": 16.0}}, "structure": {"cell": {"a": 7.181, "c": 5.445}, "sites": [["Ca", "2a", 0, 0, 0], ["Au", "2c", 0, 0.5, 0.25], ["Au", "8g", 0.3044, 0.3044, 0], ["In", "2d", 0, 0.5, 0.75]], "relaxed_in": "r²SCAN", "starting_structure": "a calculated one, made by putting other elements into a structure from the Materials Project or the Crystallography Open Database and relaxing it with the learned potential PET-OMat"}, "ground_state": {"method": "r²SCAN", "program": "our DFT code", "energy_above_hull_meV_per_atom": 0, "magnetic_order": "none"}, "run_times": {"this_property": ["Our DFT code, r²SCAN single point with Bader charges (7 atoms, 9×9×9 k-mesh): 22 s on 4 vCPUs (AMD EPYC)."]}}